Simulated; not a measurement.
{"reaction": "Ti(NMe2)4 + NH3 → Ti(NH2)(NMe2)3 + HNMe2", "what": "Exchange of NMe2 in tetrakis(dimethylamido)titanium (TDMAT) with NH3, in the gas", "ligands": {"NMe2": "dimethylamido", "NH2": "amido"}, "about": "Each species is calculated as one uncharged molecule in vacuum, in its lowest form found, whatever its form in a real solid, liquid or vapour. Molecules are chosen to fill series, and some have never been made.", "series": ["Exchange of NMe2 in M(NMe2)4 with NH3, in the gas", "Exchange of X in TiX4 with NH3, in the gas", "Exchange of NMe2 in Ti(NMe2)4 with a co-reactant, in the gas"], "method": {"program": "The DFT code, in Gaussian basis sets, with all electrons and scalar relativity (X2C).", "structures": "Shapes, conformers and spins were searched with the learned potential OrbMol-v2. The lowest few of each spin were then relaxed in PBE0-D3(BJ), which also gave the harmonic vibrations. That used x2c-TZVPPall on C and H, and the energies' basis on other atoms.", "energies": "Single points on those structures, each with a search for lower electronic states, in x2c-TZVPPall (quadruple zeta from K on) with added diffuse functions, and with no counterpoise correction. Open shells are unrestricted, and so is a singlet where that lowers it. Each species has the spin that is lowest in ωB97M-V, which is the main method. ωB97M(2) is a double hybrid.", "CCSD(T)": "On restricted Hartree–Fock orbitals, in x2c-TZVPPall, plus MP2's change on going to x2c-QZVPPall with added diffuse functions. Hf to Hg instead have cc-pwCVTZ-PP and cc-pwCVQZ-PP, with core potentials. The valence is correlated, with any shells just under it, and the rest is frozen. It isn't extrapolated to a complete basis.", "thermal_terms": "An ideal gas at 1 bar, of rigid rotors with PBE0-D3(BJ)'s unscaled harmonic vibrations. The entropy of modes under about 100 cm⁻¹ is damped by Grimme's formula. Only one conformer counts, so entropies and free energies of floppy molecules are rough. All the methods share these terms, and the spin–orbit shift.", "charges_and_bond_orders": "Intrinsic charges and spin populations come from the DFT code's own form of intrinsic atomic orbitals, and bond orders are Wiberg–Mayer indices in similar orbitals.", "spin_orbit_coupling": "Only degenerate radicals' first-order lowering is counted, from their PBE0 orbitals, or for a free atom from the DFT code's built-in PBE atom."}, "check_against_measurements": "This reaction counts as unchecked, as the check had too few cases like it. On 30 measured exchange enthalpies (nearly all the mean, per ligand, of replacing all of a centre's halides, methyls or hydrides with HF or water), ωB97M-V is off by a mean of 5 kJ/mol (11%), and passes the marks that were set beforehand.", "check_of_the_search": "Of 139 random reactions that were searched again, with 2.5 times the effort and other random starts, 0 of 263 species and 2 of 32 saddles came out over 4 kJ/mol lower. The largest fall in a barrier was 41 kJ/mol (13%). The reaction enthalpies moved by a mean of 0.1 kJ/mol (0.04%). That leaves out 1 whose repeat hadn't ended.", "products_less_reactants": {"enthalpy_at_298_K_kJ_per_mol": {"ωB97M-V": 10.5, "PBE0-D3(BJ)": 13.7, "r²SCAN-D4": 13.7, "ωB97M(2)": 14.4, "CCSD(T)": 16.3}, "agreement": "The 5 values agree on its sign. They span 6 kJ/mol, or 55% of ωB97M-V's.", "its_parts_kJ_per_mol": {"ωB97M-V electronic energy": 10.2, "spin–orbit shift": 0.0, "PBE0-D3(BJ) zero-point energy": 3.5, "heating to 298 K": -3.1}, "PBE0-D3(BJ)_entropy_at_298_K_J_per_mol_K": 37, "ωB97M-V_Gibbs_energy_at_1_bar_kJ_per_mol": {"298 K": 0, "500 K": -10, "700 K": -19}, "D3(BJ)_dispersion's_part_of_PBE0's_value_kJ_per_mol": 11.6}, "barrier": {"path": "One step, in the reactant's spin, in which one molecule of the co-reactant binds to the centre, and passes a hydrogen to the leaving ligand's donor atom. No other mechanism was searched, and one may be faster. Any complex of the two reactants isn't calculated here. Where a Lewis acid meets a base such as NH3 or H2O, the barrier from their complex can be higher by 100 kJ/mol or more.", "search": "It's the lowest found in 40 tries with the learned potential OrbMol-v2, refined in PBE0-D3(BJ). Only the potential's own saddle, which lies close by, was followed downhill to both sides.", "check_against_measurements": "This kind of step is unchecked, as the check had no such case. A check on 9 measured activation energies (of β-hydride elimination from alkyls of B, Al and Ga, and of the decay of SiH4, Si2H6 and GeH4) missed its marks, as only 5 gave a saddle in PBE0. With ωB97M-V added for such saddles, 9 of the same cases give one, and ωB97M-V is off by a mean of 10 kJ/mol (6.3%), and most on Si2H6, whose saddle lies under its products. Its changes between like molecules are 83% off, and too few are clear for a verdict.", "from_the_separate_reactants_to_the_saddle_without_tunnelling": {"enthalpy_at_298_K_kJ_per_mol": {"ωB97M-V": 55.0, "PBE0-D3(BJ)": 46.2, "r²SCAN-D4": 44.5, "ωB97M(2)": 50.8, "CCSD(T)": 48.2}, "agreement": "The 5 values agree on its sign. They span 10 kJ/mol, or 19% of ωB97M-V's.", "its_parts_kJ_per_mol": {"ωB97M-V electronic energy": 61.8, "spin–orbit shift": 0.0, "PBE0-D3(BJ) zero-point energy": -0.7, "heating to 298 K": -6.1}, "PBE0-D3(BJ)_entropy_at_298_K_J_per_mol_K": -158, "ωB97M-V_Gibbs_energy_at_1_bar_kJ_per_mol": {"298 K": 102, "500 K": 133, "700 K": 162}, "D3(BJ)_dispersion's_part_of_PBE0's_value_kJ_per_mol": -18.4}, "saddle_in_PBE0-D3(BJ)": {"imaginary_wavenumber_cm⁻¹": 1207, "breaking": [{"bond": "N–H", "length_Å": 1.289, "order": 0.45}, {"bond": "Ti–N", "length_Å": 2.179, "order": 0.43}], "forming": [{"bond": "N–H", "length_Å": 1.279, "order": 0.42}, {"bond": "Ti–N", "length_Å": 2.231, "order": 0.36}], "moving_hydrogen's_intrinsic_charge_e": 0.29, "centre's_intrinsic_charge_e": 1.37, "atoms_Å": "Ti 0.000 0.000 0.000; C -1.237 -0.538 -2.676; N -1.042 0.324 -1.546; C -1.930 1.453 -1.535; H -2.259 -0.946 -2.708; H -1.074 0.000 -3.621; H -0.541 -1.376 -2.647; H -1.797 2.082 -2.428; H -1.740 2.091 -0.667; H -2.987 1.149 -1.504; C 0.736 -2.792 -0.522; N 1.196 -1.457 -0.228; C 2.636 -1.399 -0.230; H 1.059 -3.509 0.247; H -0.351 -2.828 -0.581; H 1.142 -3.146 -1.481; H 2.984 -0.390 -0.023; H 3.046 -1.709 -1.202; H 3.062 -2.074 0.527; C 1.422 2.251 -1.382; N 1.212 1.498 -0.169; C 2.109 1.973 0.850; H 0.759 1.907 -2.173; H 2.458 2.146 -1.740; H 1.252 3.327 -1.223; H 2.006 1.401 1.771; H 3.158 1.894 0.526; H 1.937 3.034 1.087; C 0.301 -0.091 3.142; N -0.424 0.547 2.066; C -0.837 1.887 2.402; H 0.525 -1.128 2.879; H 1.255 0.403 3.367; H -0.284 -0.095 4.073; H -1.468 2.303 1.614; H -1.419 1.903 3.334; H 0.013 2.567 2.534; N -1.672 -1.196 0.868; H -1.335 -0.272 1.701; H -2.574 -1.177 0.413; H -1.557 -2.109 1.287"}}, "rates": {"method": "Transition-state theory for this one path, with no tunnelling or recrossing, for a free precursor molecule in 100 Pa of the co-reactant. It's capped where the step or its reverse would outrun the collisions of hard spheres 5 Å across. Where the two bind by over about 90 kJ/mol, most of the precursor can be held as their complex, and reacts more slowly than this. It's the forward rate alone, in the high-pressure limit, so a small molecule at a reactor's pressure can be far slower, and a surface far faster. The rates aren't checked against measurements, and an error of 10 kJ/mol changes one 8-fold at 300 °C. The methods share their entropies, whose error can be tenfold too, and isn't in the spread.", "200 °C": {"log10_of_the_rate_per_s": {"ωB97M-V": -4.2, "PBE0-D3(BJ)": -3.2, "r²SCAN-D4": -3.1, "ωB97M(2)": -3.7, "CCSD(T)": -3.5}, "spread_across_methods_in_powers_of_ten": 1.2, "in_ωB97M-V": {"set_by": "the saddle", "ΔH_kJ_per_mol": 56, "log10_of_the_prefactor_of_exp(−ΔH/RT)_per_s": 1.9}}, "300 °C": {"log10_of_the_rate_per_s": {"ωB97M-V": -3.0, "PBE0-D3(BJ)": -2.2, "r²SCAN-D4": -2.0, "ωB97M(2)": -2.6, "CCSD(T)": -2.4}, "spread_across_methods_in_powers_of_ten": 1.0, "in_ωB97M-V": {"set_by": "the saddle", "ΔH_kJ_per_mol": 57, "log10_of_the_prefactor_of_exp(−ΔH/RT)_per_s": 2.1}}, "400 °C": {"log10_of_the_rate_per_s": {"ωB97M-V": -2.1, "PBE0-D3(BJ)": -1.4, "r²SCAN-D4": -1.3, "ωB97M(2)": -1.8, "CCSD(T)": -1.6}, "spread_across_methods_in_powers_of_ten": 0.8, "in_ωB97M-V": {"set_by": "the saddle", "ΔH_kJ_per_mol": 58, "log10_of_the_prefactor_of_exp(−ΔH/RT)_per_s": 2.3}}}, "species": [{"species": "Ti(NMe2)4", "name": "tetrakis(dimethylamido)titanium (TDMAT)", "formula": "C8H24N4Ti", "spin": "singlet", "starts_relaxed": {"by the learned potential": 32, "by DFT, until clearly higher": 1}, "in_PBE0-D3(BJ)": {"bonds_to_the_centre": [{"ligand": "NMe2", "count": 4, "distances_Å": {"Ti–N": 1.903}, "bond_order": 0.95, "relaxed_force_constant_N_per_m": 297, "ligand's_intrinsic_charge_e": -0.33}], "angles_degrees": {"N–Ti–N": [109, 110]}, "centre's_charge_e": {"intrinsic": 1.33, "Bader": 2.12}, "dipole_moment_D": 0.01, "highest_filled_level_eV": -5.78, "orbital_gap_eV": 5.34, "zero_point_energy_kJ_per_mol": 855.4, "entropy_at_298_K_J_per_mol_K": 607, "strongest_harmonic_infrared_bands_[cm⁻¹,km/mol]": [[601, 274], [993, 619], [1292, 217], [2964, 1028], [2997, 401]], "atoms_Å": "Ti 0.000 0.000 0.000; C -1.361 -0.550 -2.479; N -1.520 -0.034 -1.143; C -2.874 0.354 -0.856; H -2.006 -1.423 -2.659; H -1.615 0.203 -3.240; H -0.328 -0.861 -2.655; H -3.223 1.143 -1.538; H -2.958 0.728 0.165; H -3.569 -0.493 -0.962; C 0.162 -2.879 -0.083; N 0.926 -1.658 -0.118; C 2.335 -1.890 -0.283; H 0.453 -3.517 0.764; H -0.906 -2.666 0.014; H 0.300 -3.472 -0.999; H 2.879 -0.946 -0.318; H 2.549 -2.435 -1.215; H 2.746 -2.490 0.542; C 1.137 2.187 -1.745; N 1.159 1.412 -0.535; C 2.191 1.835 0.377; H 0.338 1.847 -2.404; H 2.087 2.108 -2.294; H 0.972 3.255 -1.540; H 2.161 1.245 1.298; H 3.194 1.717 -0.060; H 2.080 2.893 0.657; C -0.596 -0.659 2.886; N -0.565 0.277 1.796; C -0.994 1.596 2.184; H -0.255 -1.642 2.559; H 0.053 -0.338 3.715; H -1.610 -0.770 3.296; H -0.932 2.290 1.341; H -2.036 1.597 2.539; H -0.374 2.004 2.996"}}, {"species": "NH3", "name": "ammonia", "formula": "H3N", "smiles": "N", "spin": "singlet"}, {"species": "Ti(NH2)(NMe2)3", "name": "amidotris(dimethylamido)titanium", "formula": "C6H20N4Ti", "spin": "singlet", "starts_relaxed": {"by the learned potential": 32, "by DFT, until clearly higher": 2}, "in_PBE0-D3(BJ)": {"bonds_to_the_centre": [{"ligand": "NH2", "count": 1, "distances_Å": {"Ti–N": 1.921}, "bond_order": 0.94, "relaxed_force_constant_N_per_m": 284, "ligand's_intrinsic_charge_e": -0.41}, {"ligand": "NMe2", "count": 3, "distances_Å": {"Ti–N": 1.893}, "bond_order": 0.97, "relaxed_force_constant_N_per_m": 288, "ligand's_intrinsic_charge_e": -0.32}], "angles_degrees": {"N–Ti–N": [107, 108, 109, 110, 111, 113]}, "centre's_charge_e": {"intrinsic": 1.34, "Bader": 2.13}, "dipole_moment_D": 0.4, "highest_filled_level_eV": -5.87, "orbital_gap_eV": 5.51, "zero_point_energy_kJ_per_mol": 706.4, "entropy_at_298_K_J_per_mol_K": 564, "strongest_harmonic_infrared_bands_[cm⁻¹,km/mol]": [[385, 140], [673, 156], [991, 393], [2967, 659], [3000, 188]], "atoms_Å": "Ti 0.000 0.000 0.000; N -1.073 -0.536 1.501; H -1.841 -1.190 1.449; H -0.921 -0.291 2.469; C 2.997 -0.545 -0.139; N 1.844 0.104 0.417; C 2.149 0.953 1.539; H 3.734 0.186 -0.502; H 3.507 -1.177 0.603; H 2.710 -1.176 -0.981; H 1.244 1.448 1.911; H 2.583 0.391 2.378; H 2.858 1.748 1.267; C -0.748 -1.048 -2.751; N -0.274 -1.226 -1.406; C 0.036 -2.598 -1.088; H -0.971 0.002 -2.935; H 0.000 -1.375 -3.488; H -1.661 -1.633 -2.938; H 0.825 -2.999 -1.740; H 0.385 -2.688 -0.054; H -0.844 -3.249 -1.195; C -1.911 2.135 -0.619; N -0.536 1.703 -0.651; C 0.338 2.715 -1.183; H -2.286 2.356 -1.629; H -2.548 1.365 -0.182; H -2.033 3.049 -0.020; H 1.373 2.371 -1.175; H 0.282 3.647 -0.600; H 0.075 2.970 -2.220"}}, {"species": "HNMe2", "name": "dimethylamine", "formula": "C2H7N", "smiles": "CNC", "spin": "singlet"}], "run_times": ["search over shapes, conformers and spins, with the learned potential OrbMol-v2, 4 runs (4 to 37 atoms): 11 to 394 s each on 4 vCPUs (AMD EPYC).", "PBE0-D3(BJ) relaxations and vibrations, in the DFT code, 2 runs (31 to 37 atoms): 271 to 309 s each on 16 vCPUs (AMD EPYC).", "single points in four functionals, with PBE0's charges and bond orders, in the DFT code, 3 runs (31 to 41 atoms): 118 to 205 s each on 16 vCPUs (AMD EPYC).", "PBE0-D3(BJ) relaxations and vibrations, in the DFT code, 2 runs (4 to 10 atoms): 7 to 17 s each on 4 vCPUs (AMD EPYC).", "single points in four functionals, with PBE0's charges and bond orders, in the DFT code, 2 runs (4 to 10 atoms): 15 to 28 s each on 4 vCPUs (AMD EPYC).", "CCSD(T) in a triple-zeta basis, and MP2 in a quadruple-zeta one, in the DFT code, 2 runs (37 to 41 atoms): 105 to 174 s each on one H100.", "CCSD(T) in a triple-zeta basis, and MP2 in a quadruple-zeta one, in the DFT code (4 atoms): 3 s on 4 vCPUs (AMD EPYC).", "CCSD(T) in a triple-zeta basis, and MP2 in a quadruple-zeta one, in the DFT code (31 atoms): 62 s on one H200.", "CCSD(T) in a triple-zeta basis, and MP2 in a quadruple-zeta one, in the DFT code (10 atoms): 11 s on 8 vCPUs (AMD EPYC).", "search for the saddle point, with the learned potential OrbMol-v2 (41 atoms): 2,093 s on 4 vCPUs (AMD EPYC).", "PBE0-D3(BJ) saddle search and vibrations, in the DFT code (41 atoms): 268 s on 16 vCPUs (AMD EPYC)."]}